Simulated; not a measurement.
{"formula": "Y3MgO", "space_group": "Pm-3m", "property": "core-level binding energy in X-ray photoemission", "of": {"line": "Y 3d5/2"}, "method": {"name": "HSE06 without the valence electrons' spin–orbit coupling, with a core electron lifted to the Fermi level on one atom in a supercell of 40 atoms, and the valence electrons relaxed (ΔSCF)", "program": "dft", "known_error": "In our tests without moments, this calculation in HSE06 put 15 measured lines of elements past Ti too low by 0.4 to 2.8 eV, so only differences between one element's crystals should be set against measurements."}, "notes": ["The energies are the calculation's own, with no measured line to set their scale. In the supercell, the DFT code's search for a lower state of the electrons was off. Satellites, vibrations and surfaces are left out."], "values": {"binding_energy_from_the_fermi_level_eV": 154.98, "counted_from": "the Fermi level"}, "structure": {"cell": {"a": 4.835}, "sites": [["Y", "3c", 0, 0.5, 0.5], ["Mg", "1a", 0, 0, 0], ["O", "1b", 0.5, 0.5, 0.5]], "relaxed_in": "r²SCAN", "starting_structure": "a calculated one from the Alexandria database"}, "ground_state": {"method": "r²SCAN", "program": "dft", "energy_above_hull_meV_per_atom": 28, "magnetic_order": "none"}, "notes_on_the_results": {"notes": ["The same calculation in plain r²SCAN gives 156.31 eV. Part of that difference is the core's own, and alike in all of the element's crystals."]}, "run_times": {"this_property": ["HSE06 single point (5 atoms, 256 k-points): 12 s on 16 vCPUs (AMD EPYC).", "HSE06 ΔSCF core-level binding energy from a ground state and a spin-polarised core-hole run (40 atoms, 32 k-points): 17 min on 32 vCPUs (Intel Xeon).", "r²SCAN single point (5 atoms, 256 k-points): 4 s on 4 vCPUs (AMD EPYC).", "r²SCAN ΔSCF core-level binding energy from a ground state and a spin-polarised core-hole run (40 atoms, 32 k-points): 66 s on 16 vCPUs (AMD EPYC).", "Together these used 9.6 vCPU-hours."]}}